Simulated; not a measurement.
{"formula": "ZrFe4Cu", "space_group": "F-43m", "property": "magnetocrystalline anisotropy and orbital moments", "method": {"name": "r²SCAN with spin–orbit coupling, by second variation with a local stand-in for r²SCAN's exchange–correlation kernel in the spins' response", "program": "dft", "known_error": "We haven't tested its orbital moments against measurements."}, "notes": ["Orbital moments are means over a site's atoms, within atomic spheres, in second variation, and positive where parallel to the atom's spin.", "The finest k-mesh has 512 points, with 57 empty bands and a smearing of 0.1 eV.", "The remaining notes are on the crystal's structure and ground state.", "r²SCAN puts the magnetic metals Cr, Fe and Co too low in energy beside many of their compounds, so one that has been made can seem unstable, most of all where that element is among its competing phases.", "r²SCAN can give a metal moments that are too large, or that the real one lacks, and can choose the wrong order."], "structure": {"cell": {"a": 6.885}, "sites": [["Zr", "4a", 0, 0, 0], ["Fe", "16e", 0.6256, 0.6256, 0.6256], ["Cu", "4c", 0.25, 0.25, 0.25]], "relaxed_in": "r²SCAN", "starting_structure": "a calculated one from the Alexandria database"}, "values": {"anisotropy_constant_MJ_per_m3": null, "spin_magnetisation_T": 1.29, "orbital_moments_μB": {"spins along a": {"Zr": -0.015, "Fe": 0.036, "Cu": 0.014}}}, "ground_state": {"method": "r²SCAN", "program": "dft", "energy_above_hull_meV_per_atom": 128, "magnetic_order": "ferrimagnetic"}, "notes_on_the_results": {"notes": ["Spin–orbit coupling is added to the collinear state by second variation. In r²SCAN the spin moments within atomic spheres are Zr −0.58, Fe 2.59, Cu 0.03 μB.", "The crystal and its order are cubic, so to second order in the coupling no direction is favoured. The fourth-order constant that is left isn't calculated. In a metal it is usually some hundredths of a MJ/m³, but can be much more where an atom has a large orbital moment."]}, "run_times": {"this_property": ["r²SCAN single point with force-theorem magnetic anisotropy (6 atoms, 8×8×8 k-mesh, spin-polarised): 2.0 min on 4 vCPUs (Intel Xeon)."]}}